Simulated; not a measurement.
{"subject": "Diffusion of Zr in place of Si, with one Si vacancy, along the Σ5 (210)[001] symmetric tilt boundary of NiSi2 (fluorite)", "series": ["Vacancies, alone or with a guest, diffusing along the Σ5 (210)[001] symmetric tilt boundary of NiSi2 (fluorite), in which the moving element changes", "Diffusion of Zr in place of Si, with one Si vacancy, along grain boundaries of NiSi2 (fluorite), in which the boundary changes"], "method": "Plane-wave PAW r²SCAN, at a cutoff of 480 eV, with no spin–orbit coupling, zero-point energy, tunnelling or entropy. The periodic cell has 252 sites and one defect, 10.8 Å from its images. Its size is fixed, as are the atoms at its second boundary, 12.9 Å away. The perfect crystal's cell has 96 sites, and meshes that are about as dense. A learned potential proposed the defect's forms and the hops between them, some of several atoms at once, within about 4.5 Å of the boundary. An optimiser of ours then relaxed on r²SCAN's forces the forms that might be lowest, and the forms and saddles of the lowest routes, aiming at 0.03 eV/Å, on 3 k-points and with a Gaussian smearing of 0.25 eV. Those runs had no spin. It passed by those of the host's hops that the potential, corrected by the case's DFT results, put about 0.3 eV or more under their route's top. Hops in which atoms pass from site to site in a ring round the cell, or that take an antisite about half its width from the rest of the defect, were left out. Each relaxed hop was traced from end to end, in steps that move no atom by more than about 1 Å, so a short one may have no points but its ends and its top. No frequencies were calculated. Each energy is a single point on 19 k-points, with a search for lower electronic states, extrapolated from a smearing of 0.15 eV. There the program solves a few k-points and interpolates to the rest, and the search's trials take a coarser mesh. The other methods are such single points on r²SCAN's deciding structures, on 19 k-points, scaled to their own volume of NiSi2: PBEsol (360 eV, lengths × 1.0007) and RPBE (360 eV, lengths × 1.0174). Lengths, charges and moments are r²SCAN's. A route is a chain of hops that carries Zr on without end, at least partly along the named direction, and its migration barrier is its highest point over that defect's lowest form. A guest and its vacancy or extra atom travel together, within about half the cell's width, so routes on which they part are left out. Of the host's atoms only Si was sent from site to site, so forms and routes with antisites weren't sought, though any that turned up count. They could raise or lower the barrier. Each migration barrier counts from the lowest state in its own cell, so where the boundary binds the mover it can have a higher one than the crystal and still carry more.", "known_errors": "In random cases without a gap, a second search, twice as hard and on another potential, changed the easiest direction's value by 0.03 eV on average (2% of the mean value), and by over 0.1 eV in 4 of 32, and the other direction's by 0.02 eV on average (1% of the mean value), and by over 0.1 eV in 3 of 32. In tests, mostly of metals' grain boundaries, a new search in a cell of about twice the area changed the easiest direction's value by 0.15 eV on average (8% of the mean value), and by over 0.1 eV in 7 of 12, and the other direction's by 0.13 eV on average (6% of the mean value), and by over 0.1 eV in 3 of 11. One ordered boundary or interface at 0 K isn't a real one, which is more disordered and has many routes. ", "lab_check": "Too few measurements could be compared to pass or fail our migration barriers in conducting compounds. The mean error of r²SCAN was 1.56 eV for 3 loosely measured activation energies of guests in films of TiN (205% of their size, with all of ours too high). Such measurements disagree widely, and a film may have open gaps between its grains.", "clean_boundary": {"method": "r²SCAN", "crystal": "fluorite", "sigma": 5, "disorientation_deg": 36.87, "energy_J_m2": 0.953, "excess_volume_A": 0.22, "roomiest_hole_radius_A": 2.45, "roomiest_hole_radius_in_the_bulk_A": 2.33, "repeat_in_coincidence_cells": 2, "found_by": "A search of 6,243 trials on interatomic potentials, ranked by the learned PET-MAD, varied the grains' slide, the boundary's number of atoms and its repeat, at the crystal's composition. r²SCAN relaxed the lowest candidates, and this is the lowest of those that ended soundly, or the simplest that ties with it. Another form lies within 3% of its energy.", "parted_faces": "That work of separation is to the faces that its cut leaves. "}, "doubts": ["Some of these results are doubtful; see the notes after them."], "in_the_perfect_crystal": [{"defect": "Zr in place of Si, with one Si vacancy", "searched": {"PET-MAD": {"starts": 109, "forms": 13, "paths": 40}, "r²SCAN": {"forms": 3, "paths": 1}}, "forms": [{"form": "A", "Zr": {"neighbours_A": {"Ni": [2.42, 2.42, 2.64, 2.64], "Si": [2.8, 2.8, 2.8, 2.8]}, "next_atom_beyond_those_A": 3.09, "Voronoi_volume_A3": 17.9, "from_the_nearest_Si_site_A": 0.5, "Bader_charge_e": 1.63}, "emptiest_Si_site_before_it_was_emptied": {"neighbours_A": {"Ni": [2.33, 2.33, 2.33, 2.33], "Si": [2.69, 2.69, 2.69, 2.69, 2.69, 2.69]}, "next_atom_beyond_those_A": 3.81, "Voronoi_volume_A3": 14.0}, "nearest_atom_to_that_site_now_A": 2.19, "Zr_to_that_A": 2.19, "over_the_lowest_form_eV": {"r²SCAN": 0.0}}, {"form": "B", "Zr": {"neighbours_A": {"Ni": [2.44, 2.47, 2.47, 2.5], "Si": [2.74, 2.74, 2.75, 2.76, 2.77, 2.77]}, "next_atom_beyond_those_A": 3.83, "Voronoi_volume_A3": 15.6, "from_the_nearest_Si_site_A": 0.03, "Bader_charge_e": 1.54}, "emptiest_Si_site_before_it_was_emptied": {"neighbours_A": {"Ni": [2.33, 2.33, 2.33, 2.33], "Si": [2.69, 2.69, 2.69, 2.69, 2.69, 2.69]}, "next_atom_beyond_those_A": 3.81, "Voronoi_volume_A3": 14.0}, "nearest_atom_to_that_site_now_A": 2.41, "Zr_to_that_A": 3.78, "over_the_lowest_form_eV": {"r²SCAN": 0.22}}], "main_hops": [{"hop": 1, "between_forms": ["A", "B"], "atoms_that_move_A": [["Si", 2.52]], "Si_at_the_top": {"neighbours_A": {"Ni": [2.12, 2.18]}, "next_atom_beyond_those_A": 2.74, "Voronoi_volume_A3": 17.8, "Bader_charge_e": 0.47}, "top_over_its_two_ends_eV": {"r²SCAN": [1.46, 1.24]}, "top_over_the_lowest_form_eV": {"r²SCAN": 1.46}}], "lowest_route_in_any_direction": {"hops_in_a_repeat": 8, "repeat_A": 3.8, "highest_hop": 1, "migration_barrier_eV": {"r²SCAN": 1.46, "PBEsol": 1.27, "RPBE": 1.2}}}], "at_the_boundary": [{"defect": "Zr in place of Si, with one Si vacancy", "searched": {"PET-MAD": {"starts": 682, "forms": 441, "paths": 483}, "r²SCAN": {"forms": 53, "paths": 34, "further_tops_looked_at": 10}}, "forms": [{"form": "A", "Zr": {"height_A": 0.35, "neighbours_A": {"Si": [2.63, 2.86, 2.91, 3.02, 3.04, 3.07], "Ni": [2.68, 2.69, 2.96, 2.97, 3.07]}, "next_atom_beyond_those_A": 3.36, "Voronoi_volume_A3": 19.4, "from_the_nearest_Si_site_A": 0.95, "Bader_charge_e": 1.64}, "emptiest_Si_site_before_it_was_emptied": {"height_A": 1.02, "neighbours_A": {"Ni": [2.29, 2.31, 2.47], "Si": [2.35, 2.47, 2.63, 2.66]}, "next_atom_beyond_those_A": 3.04, "Voronoi_volume_A3": 15.1}, "nearest_atom_to_that_site_now_A": 1.49, "Zr_to_that_A": 1.49, "over_the_lowest_form_eV": {"r²SCAN": 0.0}}, {"form": "B", "Zr": {"height_A": 1.11, "neighbours_A": {"Ni": [2.66, 2.75, 3.15, 3.17, 3.27], "Si": [2.7, 2.83, 2.97, 3.05, 3.13, 3.15, 3.18]}, "next_atom_beyond_those_A": 3.38, "Voronoi_volume_A3": 19.8, "from_the_nearest_Si_site_A": 1.27, "Bader_charge_e": 1.65}, "antisites": ["Ni on Si, 2.3 Å from the empty site"], "atoms_between_sites": ["Si", "Si", "Zr"], "element_of_the_empty_site": "Ni", "emptiest_Si_site_before_it_was_emptied": {"height_A": 1.93, "neighbours_A": {"Ni": [2.29, 2.32, 2.4, 2.76], "Si": [2.52, 2.59, 2.71, 2.79, 2.91]}, "next_atom_beyond_those_A": 3.21, "Voronoi_volume_A3": 15.3}, "nearest_atom_to_that_site_now_A": 0.23, "Zr_to_that_A": 2.77, "host_atoms_well_off_their_sites": 3, "over_the_lowest_form_eV": {"r²SCAN": 0.73}}, {"form": "C", "Zr": {"height_A": 1.36, "neighbours_A": {"Ni": [2.52, 2.55, 2.66, 2.83], "Si": [2.8, 2.83, 2.98, 3.06, 3.06, 3.11]}, "next_atom_beyond_those_A": 3.26, "Voronoi_volume_A3": 18.6, "from_the_nearest_Si_site_A": 0.57, "Bader_charge_e": 1.64}, "emptiest_Si_site_before_it_was_emptied": {"height_A": 0.1, "neighbours_A": {"Ni": [2.27, 2.33, 2.35], "Si": [2.49, 2.56, 2.6, 2.61, 2.64, 2.89]}, "next_atom_beyond_those_A": 3.47, "Voronoi_volume_A3": 14.2}, "nearest_atom_to_that_site_now_A": 1.81, "Zr_to_that_A": 2.1, "host_atoms_well_off_their_sites": 1, "over_the_lowest_form_eV": {"r²SCAN": 1.12}}, {"form": "D", "Zr": {"height_A": 0.1, "neighbours_A": {"Si": [2.62, 2.65, 2.7, 2.72, 2.72, 2.74, 2.77, 2.81], "Ni": [2.87, 2.91, 2.97, 2.97, 3.03, 3.07]}, "next_atom_beyond_those_A": 4.09, "Voronoi_volume_A3": 15.9, "from_the_nearest_Si_site_A": 2.03, "Bader_charge_e": 1.46}, "emptiest_Si_site_before_it_was_emptied": {"height_A": 1.93, "neighbours_A": {"Ni": [2.33, 2.36, 2.38, 2.45], "Si": [2.56, 2.63, 2.67, 2.79, 2.83]}, "next_atom_beyond_those_A": 3.15, "Voronoi_volume_A3": 14.9}, "nearest_atom_to_that_site_now_A": 2.43, "Zr_to_that_A": 2.5, "host_atoms_well_off_their_sites": 1, "over_the_lowest_form_eV": {"r²SCAN": 1.54}}, {"form": "E", "Zr": {"height_A": 0.69, "neighbours_A": {"Ni": [2.43, 2.96], "Si": [2.62, 2.73, 2.75, 2.95, 3.01, 3.09]}, "next_atom_beyond_those_A": 3.21, "Voronoi_volume_A3": 20.2, "from_the_nearest_Si_site_A": 0.61, "Bader_charge_e": 1.57}, "emptiest_Si_site_before_it_was_emptied": {"height_A": 1.93, "neighbours_A": {"Ni": [2.33, 2.36, 2.38, 2.45], "Si": [2.56, 2.63, 2.67, 2.79, 2.83]}, "next_atom_beyond_those_A": 3.15, "Voronoi_volume_A3": 14.9}, "nearest_atom_to_that_site_now_A": 2.38, "Zr_to_that_A": 2.55, "over_the_lowest_form_eV": {"r²SCAN": 1.64}}], "main_hops": [{"hop": 1, "between_forms": ["D", "E"], "atoms_that_move_A": [["Si", 1.79], ["Zr", 1.69]], "Zr_at_the_top": {"height_A": 0.05, "neighbours_A": {"Si": [2.62, 2.68, 2.69, 2.72, 2.75, 2.84, 2.91, 3.14], "Ni": [2.86, 2.94, 2.98, 3.02, 3.07, 3.18]}, "next_atom_beyond_those_A": 4.02, "Voronoi_volume_A3": 17.3, "Bader_charge_e": 1.49}, "top_over_its_two_ends_eV": {"r²SCAN": [0.69, 0.58]}, "top_over_the_lowest_form_eV": {"r²SCAN": 2.22}}, {"hop": 2, "between_forms": ["one that isn't listed", "one that isn't listed"], "atoms_that_move_A": [["Si", 2.43], ["Si", 1.15]], "Si_at_the_top": {"height_A": 1.71, "neighbours_A": {"Ni": [2.27, 2.41, 2.82], "Si": [2.48, 2.52, 2.71, 2.79], "Zr": [2.68]}, "next_atom_beyond_those_A": 2.95, "Voronoi_volume_A3": 15.1, "Bader_charge_e": 0.04}, "top_over_the_lowest_form_eV": {"r²SCAN": 2.37}}, {"hop": 3, "between_forms": ["one that isn't listed", "one that isn't listed"], "atoms_that_move_A": [["Si", 2.63], ["Si", 1.8]], "Si_at_the_top": {"height_A": 1.65, "neighbours_A": {"Ni": [2.27, 2.29, 2.85], "Si": [2.48, 2.54, 2.74], "Zr": [2.67]}, "next_atom_beyond_those_A": 2.94, "Voronoi_volume_A3": 15.9, "Bader_charge_e": 0.03}, "top_over_the_lowest_form_eV": {"r²SCAN": 2.38}}, {"hop": 4, "between_forms": ["C", "B"], "atoms_that_move_A": [["Ni", 2.28], ["Si", 2.26], ["Si", 1.51], ["Zr", 0.95], ["Si", 0.89]], "Zr_at_the_top": {"height_A": 0.66, "neighbours_A": {"Ni": [2.55, 2.63, 2.91], "Si": [2.68, 2.78, 2.87, 2.93, 2.96, 3.1, 3.11]}, "next_atom_beyond_those_A": 3.31, "Voronoi_volume_A3": 19.1, "Bader_charge_e": 1.61}, "top_over_its_two_ends_eV": {"r²SCAN": [1.34, 1.74]}, "top_over_the_lowest_form_eV": {"r²SCAN": 2.47}}], "lowest_route_along_[001]": {"hops_in_a_repeat": 29, "repeat_A": {"[001]": 2.69, "[1-20]": 6.02}, "highest_hop": 4, "migration_barrier_eV": {"r²SCAN": 2.47, "PBEsol": 2.1, "RPBE": 1.91}}, "lowest_route_along_[1-20]": {"hops_in_a_repeat": 29, "repeat_A": {"[001]": 2.69, "[1-20]": 6.02}, "highest_hop": 4, "migration_barrier_eV": {"r²SCAN": 2.47, "PBEsol": 2.1, "RPBE": 1.91}}}], "result": {"in the perfect crystal": {"migration_barrier_eV": {"r²SCAN": 1.46, "PBEsol": 1.27, "RPBE": 1.2}}, "along [001]": {"migration_barrier_eV": {"r²SCAN": 2.47, "PBEsol": 2.1, "RPBE": 1.91}}, "along [1-20]": {"migration_barrier_eV": {"r²SCAN": 2.47, "PBEsol": 2.1, "RPBE": 1.91}}, "segregation_energy_eV_negative_if_bound": {"r²SCAN": -2.07, "PBEsol": -2.0, "RPBE": -1.89}, "easiest_top_over_the_lowest_state_in_the_perfect_crystal_eV": {"r²SCAN": 0.4, "PBEsol": 0.1, "RPBE": 0.02}, "easiest_direction_less_the_perfect_crystal_eV": {"r²SCAN": 1.0, "PBEsol": 0.83, "RPBE": 0.72}, "agreement": "The methods agree on the sign. In r²SCAN, PBEsol and RPBE the migration barrier is higher along the boundary. They span 0.28 eV, or 28% of the largest.", "with_the_segregation_energy_counted": {"about": "That difference plus the segregation energy is the change in the activation energy of the flux that this defect carries, while it's dilute and in equilibrium with the perfect crystal. A strongly bound one soon fills its sites, and then gains less. Another defect may carry more.", "easiest_direction_less_the_perfect_crystal_eV": {"r²SCAN": -1.06, "PBEsol": -1.17, "RPBE": -1.17}, "agreement": "The methods agree on the sign. In r²SCAN, PBEsol and RPBE that flux has a lower activation energy along the boundary. They span 0.11 eV, or 9% of the largest."}, "log10_rates": {"about": "The common logarithm of (kT/h) exp(−E/kT), per second, with that migration barrier as E. The prefactor is assumed, and entropies and correlation are left out, so it may be off by a few powers of ten. It's for a defect that is already there.", "at_100_C": {"easiest direction": {"r²SCAN": -20.5, "PBEsol": -15.5, "RPBE": -12.9, "spread": 7.6}, "perfect crystal": {"r²SCAN": -6.8, "PBEsol": -4.3, "RPBE": -3.3, "spread": 3.5}}, "at_400_C": {"easiest direction": {"r²SCAN": -5.3, "PBEsol": -2.6, "RPBE": -1.2, "spread": 4.1}, "perfect crystal": {"r²SCAN": 2.2, "PBEsol": 3.6, "RPBE": 4.2, "spread": 2.0}}}}, "structures": {"of": "Zr in place of Si, with one Si vacancy, at the boundary, relaxed in r²SCAN", "cell_A": [[10.7722, 0.0, 0.0], [5.3861, 12.0437, 0.0], [0.0, 0.0, 25.7388]], "boundary_at_z_A": 12.87, "symbols": "Ni Ni Ni Ni Ni Ni Ni Ni Ni Ni Ni Ni Ni Ni Si Si Si Si Si Si Si Si Si Si Si Si Si Si Si Si Si Si Si Si Si Si Si Si Si Si Si Si Ni Ni Ni Ni Ni Ni Ni Ni Ni Ni Ni Ni Ni Ni Ni Ni Ni Ni Ni Ni Ni Ni Ni Ni Ni Ni Ni Ni Ni Ni Ni Ni Ni Ni Ni Ni Ni Ni Ni Ni Ni Ni Ni Ni Ni Ni Ni Ni Ni Ni Ni Ni Ni Ni Ni Ni Ni Ni Ni Ni Ni Ni Ni Ni Ni Ni Ni Ni Ni Ni Si Si Si Si Si Si Si Si Si Si Si Si Si Si Si Si Si Si Si Si Si Si Si Si Si Si Si Si Si Si Si Si Si Si Si Si Si Si Si Si Si Si Si Si Si Si Si Si Si Si Si Si Si Si Si Si Si Si Si Si Si Si Si Si Si Si Si Si Si Si Si Si Si Si Si Si Si Si Si Si Si Si Si Si Si Si Si Si Si Si Si Si Si Si Si Si Si Si Si Si Si Si Si Si Si Si Si Si Si Si Si Si Si Si Si Si Si Si Si Si Si Si Si Si Si Si Si Si Si Si Si Si Si Si Si Si Si Si Zr", "lowest_form_A": [[2.7, 5.97, 0.09], [7.93, 6.08, 0.41], [4.0, 7.81, 1.36], [-0.06, 3.63, 1.92], [2.58, 9.78, 1.99], [2.78, 9.78, 24.13], [-0.1, 3.77, 24.14], [10.78, 11.99, 0.09], [16.01, 12.1, 0.41], [12.08, 13.83, 1.36], [8.02, 9.65, 1.92], [10.65, 15.8, 1.99], [10.86, 15.8, 24.13], [7.97, 9.79, 24.14], [1.38, 4.05, 0.1], [4.01, 4.06, 0.12], [-1.51, 4.12, 0.16], [4.1, 9.95, 0.28], [1.2, 1.73, 1.26], [6.46, 7.84, 1.29], [1.62, 7.74, 1.3], [3.99, 5.5, 23.76], [6.82, 5.53, 23.78], [1.36, 5.6, 23.8], [-1.44, 5.64, 23.81], [6.92, 7.82, 24.72], [3.88, 7.79, 24.83], [2.76, 2.06, 25.24], [9.46, 10.07, 0.1], [12.09, 10.08, 0.12], [6.57, 10.14, 0.16], [12.18, 15.97, 0.28], [9.27, 7.75, 1.26], [14.54, 13.86, 1.29], [9.7, 13.76, 1.3], [12.07, 11.52, 23.76], [14.9, 11.56, 23.78], [9.44, 11.62, 23.8], [6.64, 11.66, 23.81], [15.0, 13.84, 24.72], [11.96, 13.81, 24.83], [10.84, 8.08, 25.24], [0.0, 7.23, 3.02], [5.46, 7.24, 3.22], [2.65, 4.87, 4.16], [5.41, 10.86, 4.2], [2.68, 8.41, 5.49], [0.06, 2.38, 5.52], [0.01, 5.98, 6.67], [5.39, 5.96, 6.68], [5.41, 9.59, 7.75], [2.7, 3.6, 7.8], [-0.01, 1.11, 9.07], [2.7, 7.12, 9.07], [0.02, 4.76, 10.34], [5.45, 4.72, 10.28], [2.63, 2.27, 11.28], [5.43, 8.3, 11.23], [2.74, 6.13, 12.96], [-2.7, 6.33, 13.24], [1.53, 4.27, 14.24], [5.36, 8.48, 14.84], [2.83, 2.25, 14.85], [5.42, 4.83, 15.85], [-0.07, 4.82, 15.99], [2.72, 7.18, 17.01], [-0.03, 1.2, 17.03], [2.7, 3.66, 18.32], [5.32, 9.68, 18.38], [5.38, 6.05, 19.49], [-0.01, 6.08, 19.52], [-0.02, 2.46, 20.61], [2.68, 8.44, 20.64], [5.38, 10.96, 21.9], [2.68, 4.91, 21.94], [5.38, 7.29, 23.11], [-0.04, 7.33, 23.13], [8.09, 13.26, 3.02], [13.54, 13.26, 3.23], [10.73, 10.9, 4.15], [13.49, 16.88, 4.21], [10.76, 14.43, 5.5], [8.14, 8.39, 5.52], [8.09, 12.02, 6.65], [13.47, 11.99, 6.68], [13.5, 15.62, 7.8], [10.78, 9.62, 7.77], [8.12, 7.11, 9.09], [10.79, 13.16, 9.09], [8.07, 10.77, 10.23], [13.49, 10.73, 10.26], [10.68, 8.28, 11.25], [13.55, 14.13, 11.29], [10.71, 12.04, 12.94], [5.6, 11.91, 13.26], [9.43, 10.24, 14.21], [13.47, 14.4, 14.68], [10.92, 8.31, 14.88], [13.43, 10.88, 15.9], [8.01, 10.82, 16.1], [10.8, 13.22, 17.0], [8.07, 7.22, 17.05], [10.78, 9.67, 18.36], [13.42, 15.69, 18.3], [13.45, 12.09, 19.51], [8.07, 12.12, 19.53], [8.05, 8.48, 20.62], [10.76, 14.48, 20.62], [13.46, 16.96, 21.88], [10.75, 10.93, 21.95], [13.46, 13.32, 23.11], [8.04, 13.36, 23.13], [3.98, 5.64, 2.3], [1.37, 5.44, 2.31], [-1.4, 5.47, 2.37], [6.72, 5.47, 2.43], [4.02, 9.02, 3.6], [1.34, 3.01, 3.66], [4.01, 3.03, 3.7], [-1.32, 3.02, 3.75], [1.32, 6.62, 4.85], [-1.31, 6.6, 4.86], [4.04, 6.6, 4.89], [6.77, 6.6, 4.91], [4.02, 4.22, 6.01], [4.05, 10.21, 5.99], [1.37, 4.22, 6.02], [-1.33, 4.2, 6.04], [6.76, 7.74, 7.28], [1.37, 1.76, 7.3], [4.04, 7.77, 7.27], [1.36, 7.78, 7.29], [-1.3, 5.34, 8.52], [1.32, 5.36, 8.49], [6.75, 5.33, 8.49], [4.08, 5.34, 8.51], [6.76, 8.93, 9.54], [1.32, 2.97, 9.6], [4.05, 8.96, 9.6], [1.34, 8.98, 9.63], [1.4, 6.55, 10.9], [-1.45, 6.4, 11.11], [4.04, 6.45, 10.93], [6.82, 6.45, 10.98], [1.6, 4.26, 11.96], [2.59, 9.99, 12.37], [4.02, 8.04, 12.97], [1.36, 7.99, 12.99], [6.7, 8.07, 13.05], [1.24, 2.14, 13.16], [4.15, 10.34, 14.15], [3.82, 4.3, 14.15], [1.4, 6.41, 15.14], [4.02, 6.6, 15.17], [6.75, 6.64, 15.23], [-1.35, 6.54, 15.22], [1.36, 3.06, 16.42], [4.0, 9.07, 16.55], [1.38, 9.04, 16.58], [6.7, 9.04, 16.61], [4.07, 5.42, 17.67], [6.71, 5.44, 17.67], [1.32, 5.44, 17.69], [-1.36, 5.44, 17.7], [1.36, 7.82, 18.85], [1.33, 1.86, 18.83], [4.01, 7.82, 18.87], [6.72, 7.85, 18.86], [-1.36, 4.29, 20.08], [4.01, 10.3, 20.14], [1.35, 4.28, 20.12], [4.02, 4.26, 20.14], [6.71, 6.68, 21.29], [4.04, 6.66, 21.3], [-1.35, 6.72, 21.32], [1.31, 6.7, 21.36], [-1.37, 3.1, 22.4], [4.05, 9.08, 22.42], [1.3, 3.09, 22.5], [4.05, 3.06, 22.5], [12.06, 11.66, 2.3], [9.44, 11.47, 2.31], [6.68, 11.5, 2.36], [14.8, 11.5, 2.43], [12.1, 15.04, 3.61], [9.42, 9.03, 3.66], [12.08, 9.05, 3.69], [6.76, 9.04, 3.74], [9.41, 12.66, 4.84], [6.77, 12.63, 4.84], [12.11, 12.63, 4.88], [14.85, 12.63, 4.92], [12.1, 10.24, 5.99], [12.14, 16.23, 6.03], [9.45, 10.25, 6.01], [6.76, 10.22, 6.01], [14.82, 13.8, 7.3], [9.45, 7.76, 7.3], [12.13, 13.81, 7.3], [9.44, 13.82, 7.31], [6.74, 11.39, 8.43], [9.43, 11.4, 8.44], [14.81, 11.34, 8.46], [12.14, 11.37, 8.49], [14.82, 15.02, 9.7], [9.42, 8.98, 9.56], [12.19, 14.97, 9.69], [9.44, 15.02, 9.66], [9.46, 12.56, 10.89], [6.68, 12.56, 10.9], [12.05, 12.41, 10.95], [14.94, 12.34, 10.95], [6.5, 10.25, 11.81], [9.56, 10.26, 11.94], [10.77, 16.0, 12.38], [12.01, 13.96, 12.94], [9.47, 14.01, 13.0], [14.96, 13.73, 13.01], [9.45, 8.15, 13.16], [12.4, 16.42, 14.04], [7.02, 10.23, 14.16], [11.84, 10.34, 14.18], [9.48, 12.41, 15.15], [12.08, 12.64, 15.17], [14.85, 12.61, 15.23], [6.76, 12.6, 15.29], [9.45, 9.04, 16.47], [12.14, 15.06, 16.45], [9.47, 15.06, 16.54], [14.79, 15.09, 16.43], [12.12, 11.46, 17.71], [14.78, 11.48, 17.71], [9.44, 11.48, 17.74], [6.69, 11.48, 17.76], [9.44, 13.87, 18.84], [9.41, 7.86, 18.86], [12.1, 13.86, 18.84], [14.79, 13.89, 18.83], [6.72, 10.32, 20.12], [12.1, 16.31, 20.1], [9.42, 10.3, 20.14], [12.1, 10.28, 20.16], [14.79, 12.72, 21.29], [12.11, 12.7, 21.3], [6.73, 12.75, 21.33], [9.39, 12.73, 21.36], [6.7, 9.12, 22.41], [12.13, 15.1, 22.42], [9.38, 9.11, 22.5], [12.12, 9.07, 22.51], [-0.96, 4.29, 13.22]], "top_of_the_easiest_route_A": [[2.7, 5.97, 0.09], [7.93, 6.08, 0.41], [4.0, 7.81, 1.36], [-0.06, 3.63, 1.92], [2.58, 9.78, 1.99], [2.78, 9.78, 24.13], [-0.1, 3.77, 24.14], [10.78, 11.99, 0.09], [16.01, 12.1, 0.41], [12.08, 13.83, 1.36], [8.02, 9.65, 1.92], [10.65, 15.8, 1.99], [10.86, 15.8, 24.13], [7.97, 9.79, 24.14], [1.38, 4.05, 0.1], [4.01, 4.06, 0.12], [-1.51, 4.12, 0.16], [4.1, 9.95, 0.28], [1.2, 1.73, 1.26], [6.46, 7.84, 1.29], [1.62, 7.74, 1.3], [3.99, 5.5, 23.76], [6.82, 5.53, 23.78], [1.36, 5.6, 23.8], [-1.44, 5.64, 23.81], [6.92, 7.82, 24.72], [3.88, 7.79, 24.83], [2.76, 2.06, 25.24], [9.46, 10.07, 0.1], [12.09, 10.08, 0.12], [6.57, 10.14, 0.16], [12.18, 15.97, 0.28], [9.27, 7.75, 1.26], [14.54, 13.86, 1.29], [9.7, 13.76, 1.3], [12.07, 11.52, 23.76], [14.9, 11.56, 23.78], [9.44, 11.62, 23.8], [6.64, 11.66, 23.81], [15.0, 13.84, 24.72], [11.96, 13.81, 24.83], [10.84, 8.08, 25.24], [0.02, 7.23, 3.01], [5.46, 7.24, 3.22], [2.65, 4.87, 4.15], [5.41, 10.87, 4.19], [2.69, 8.42, 5.49], [0.07, 2.39, 5.51], [0.04, 6.01, 6.66], [5.37, 5.98, 6.64], [5.43, 9.64, 7.71], [2.74, 3.6, 7.79], [0.01, 1.11, 9.06], [2.73, 7.18, 9.09], [0.05, 4.78, 10.26], [5.54, 4.7, 10.27], [2.63, 2.29, 11.27], [6.14, 7.54, 10.79], [2.53, 6.02, 13.23], [-2.59, 5.86, 13.62], [1.28, 4.11, 14.26], [5.49, 8.39, 14.68], [2.8, 2.22, 14.89], [5.32, 4.8, 15.92], [-0.09, 4.76, 16.15], [2.72, 7.15, 17.01], [-0.06, 1.15, 17.05], [2.69, 3.6, 18.38], [5.3, 9.63, 18.32], [5.34, 6.03, 19.52], [0.0, 6.07, 19.55], [-0.04, 2.44, 20.62], [2.68, 8.43, 20.64], [5.37, 10.94, 21.88], [2.67, 4.89, 21.96], [5.37, 7.29, 23.11], [-0.04, 7.33, 23.14], [8.09, 13.26, 3.01], [13.54, 13.27, 3.23], [10.74, 10.9, 4.15], [13.5, 16.89, 4.2], [10.78, 14.45, 5.49], [8.16, 8.42, 5.45], [8.11, 12.04, 6.63], [13.48, 12.0, 6.69], [13.52, 15.63, 7.75], [10.79, 9.65, 7.77], [8.05, 7.19, 8.93], [10.84, 13.14, 9.1], [8.08, 10.81, 10.25], [13.6, 10.63, 10.32], [10.63, 8.26, 11.28], [13.6, 14.27, 11.28], [10.75, 12.11, 12.96], [5.5, 12.05, 13.28], [9.4, 10.25, 14.22], [13.47, 14.4, 14.8], [10.82, 8.28, 14.9], [13.45, 10.79, 15.86], [7.99, 10.81, 16.1], [10.8, 13.17, 17.02], [8.03, 7.2, 17.15], [10.78, 9.64, 18.36], [13.38, 15.66, 18.39], [13.44, 12.05, 19.5], [8.06, 12.08, 19.54], [8.04, 8.47, 20.64], [10.75, 14.44, 20.65], [13.45, 16.96, 21.9], [10.75, 10.92, 21.95], [13.46, 13.31, 23.11], [8.03, 13.35, 23.14], [3.98, 5.64, 2.3], [1.37, 5.44, 2.3], [-1.4, 5.48, 2.36], [6.72, 5.47, 2.42], [4.02, 9.02, 3.6], [1.34, 3.01, 3.65], [4.01, 3.04, 3.7], [-1.32, 3.02, 3.74], [1.34, 6.64, 4.84], [-1.29, 6.61, 4.84], [4.02, 6.61, 4.87], [6.77, 6.6, 4.89], [4.03, 4.23, 6.0], [4.04, 10.23, 5.99], [1.39, 4.23, 6.02], [-1.3, 4.21, 6.01], [6.74, 7.78, 7.16], [1.39, 1.78, 7.28], [4.05, 7.78, 7.28], [1.38, 7.81, 7.32], [-1.32, 5.39, 8.43], [1.42, 5.4, 8.47], [6.72, 5.37, 8.45], [4.11, 5.39, 8.58], [6.86, 9.06, 9.38], [1.36, 2.98, 9.58], [4.28, 8.86, 9.6], [1.33, 8.96, 9.67], [1.55, 6.56, 10.98], [-1.39, 6.54, 10.68], [7.16, 5.69, 11.51], [-1.6, 4.31, 11.83], [1.54, 4.27, 12.0], [2.43, 10.01, 12.43], [1.31, 7.96, 13.02], [6.89, 7.76, 12.94], [1.32, 2.06, 13.15], [4.21, 10.22, 14.04], [-1.09, 4.15, 14.2], [3.72, 4.28, 14.21], [1.33, 6.38, 15.22], [3.99, 6.64, 15.05], [6.74, 6.56, 15.33], [-1.34, 6.55, 15.42], [1.34, 2.98, 16.49], [4.05, 8.98, 16.42], [1.37, 8.98, 16.56], [6.69, 8.99, 16.56], [4.02, 5.4, 17.71], [6.67, 5.42, 17.72], [1.36, 5.42, 17.76], [-1.41, 5.42, 17.81], [1.36, 7.81, 18.85], [1.31, 1.81, 18.86], [4.0, 7.8, 18.86], [6.68, 7.84, 18.9], [-1.37, 4.27, 20.12], [4.0, 10.27, 20.12], [1.34, 4.25, 20.16], [4.01, 4.23, 20.17], [6.7, 6.68, 21.3], [4.02, 6.66, 21.31], [-1.35, 6.72, 21.34], [1.31, 6.69, 21.37], [-1.38, 3.09, 22.41], [4.04, 9.07, 22.42], [1.3, 3.08, 22.51], [4.04, 3.04, 22.52], [12.07, 11.67, 2.29], [9.45, 11.47, 2.31], [6.68, 11.5, 2.36], [14.8, 11.5, 2.42], [12.11, 15.05, 3.6], [9.44, 9.04, 3.63], [12.09, 9.06, 3.7], [6.75, 9.05, 3.72], [9.42, 12.67, 4.83], [6.78, 12.64, 4.83], [12.12, 12.64, 4.89], [14.86, 12.63, 4.92], [12.11, 10.25, 5.99], [12.14, 16.25, 6.01], [9.46, 10.26, 5.99], [6.78, 10.25, 5.98], [14.85, 13.79, 7.26], [9.47, 7.81, 7.22], [12.14, 13.81, 7.29], [9.48, 13.82, 7.31], [6.78, 11.44, 8.41], [9.45, 11.43, 8.44], [14.83, 11.34, 8.49], [12.21, 11.33, 8.54], [14.86, 15.0, 9.56], [9.44, 9.01, 9.54], [12.21, 14.98, 9.62], [9.48, 15.06, 9.67], [9.48, 12.57, 10.9], [6.66, 12.53, 10.96], [12.17, 12.43, 10.96], [14.94, 12.39, 11.0], [6.55, 10.05, 11.79], [9.56, 10.26, 11.97], [10.55, 15.99, 12.35], [12.06, 14.03, 12.95], [9.42, 13.97, 13.02], [14.94, 13.96, 13.07], [9.31, 8.09, 13.17], [12.15, 16.26, 14.2], [6.98, 10.22, 14.12], [11.74, 10.32, 14.23], [9.46, 12.4, 15.18], [12.08, 12.59, 15.18], [14.84, 12.53, 15.2], [6.72, 12.55, 15.29], [9.4, 9.03, 16.5], [12.09, 15.04, 16.54], [9.43, 15.01, 16.59], [14.75, 15.02, 16.61], [12.13, 11.41, 17.69], [14.75, 11.42, 17.68], [9.42, 11.44, 17.75], [6.67, 11.44, 17.77], [9.43, 13.82, 18.87], [9.41, 7.85, 18.9], [12.08, 13.82, 18.88], [14.77, 13.84, 18.88], [6.7, 10.28, 20.1], [12.07, 16.3, 20.15], [9.42, 10.28, 20.15], [12.09, 10.26, 20.16], [14.78, 12.69, 21.29], [12.11, 12.67, 21.31], [6.73, 12.74, 21.34], [9.38, 12.71, 21.37], [6.7, 9.12, 22.42], [12.12, 15.09, 22.43], [9.38, 9.11, 22.51], [12.12, 9.07, 22.51], [4.06, 7.9, 12.2]]}, "notes_on_the_results": {"doubts": ["For Zr in place of Si, with one Si vacancy, at the boundary: its route along [001] passes a form with an atom on another element's site, and such routes weren't sought systematically.", "For Zr in place of Si, with one Si vacancy, at the boundary: its route along [1-20] passes a form with an atom on another element's site, and such routes weren't sought systematically."]}, "run_times": ["search for forms and paths on the learned potential PET-MAD (251 atoms): 15,079 s on 16 vCPUs (Intel Xeon).", "r²SCAN relaxations of forms, paths and saddles in the DFT code, 25 runs (251 atoms): 14 to 175 s each on one H100.", "force constants on the learned potential PET-MAD, from which DFT's optimiser starts, 19 runs (251 atoms): 83 to 854 s each on 8 vCPUs (AMD EPYC, Intel Xeon).", "search for forms and paths on the learned potential PET-MAD, 17 runs (95 to 251 atoms): 2 to 1,831 s each on 8 vCPUs (AMD EPYC, Intel Xeon).", "r²SCAN single point, with a search for lower electronic states, in the DFT code, 9 runs (251 atoms): 60 to 69 s each on one H100.", "PBEsol stresses of the perfect crystal, for its lattice, in the DFT code (3 atoms): 6 s on 16 vCPUs (AMD EPYC).", "PBEsol single point, with a search for lower electronic states, in the DFT code, 2 runs (251 atoms): 31 to 34 s each on one H100.", "RPBE stresses of the perfect crystal, for its lattice, in the DFT code (3 atoms): 6 s on 16 vCPUs (AMD EPYC).", "RPBE single point, with a search for lower electronic states, in the DFT code, 2 runs (251 atoms): 34 to 37 s each on one H100.", "r²SCAN single point, with a search for lower electronic states, in the DFT code (252 atoms): 59 s on one H200.", "PBEsol single point, with a search for lower electronic states, in the DFT code (252 atoms): 736 s on 16 vCPUs (AMD EPYC).", "RPBE single point, with a search for lower electronic states, in the DFT code (252 atoms): 974 s on 16 vCPUs (AMD EPYC).", "r²SCAN relaxations of forms, paths and saddles in the DFT code, 4 runs (95 atoms): 219 to 361 s each on 8 vCPUs (AMD EPYC 9755).", "r²SCAN single point, with a search for lower electronic states, in the DFT code, 4 runs (95 to 96 atoms): 488 to 675 s each on 8 vCPUs (AMD EPYC, AMD EPYC 9755).", "PBEsol single point, with a search for lower electronic states, in the DFT code, 3 runs (95 to 96 atoms): 203 to 367 s each on 8 vCPUs (AMD EPYC, AMD EPYC 9755).", "RPBE single point, with a search for lower electronic states, in the DFT code, 3 runs (95 to 96 atoms): 197 to 272 s each on 8 vCPUs (AMD EPYC, AMD EPYC 9755)."]}